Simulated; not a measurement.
{"formula": "BaZrSe3", "space_group": "Pm-3m", "property": "orbital make-up of the electronic states", "method": {"name": "r²SCAN+rVV10, with Löwdin's projections of the states", "program": "our DFT code", "known_error": "In our tests on 61 crystals, our DFT code and VASP agreed within 0.05 eV on a centre and 1 point on a share nine times in ten, but another choice of orbitals often changes a share by 10 to 60% of itself, and typically moves a centre by 0.1 eV, or by 0.3 for an early metal's d and 0.7 for a metal's p."}, "notes": ["Our DFT code projects the states on free atoms' orbitals, made orthogonal by Löwdin's method, and our own script averages over energy, so counts and shares are approximate.", "A shell's centre is the mean energy of the middle 80% of its filled states, over all its element's atoms, and its marks are the means around their 10% and 90% points. Its count includes its share of the bonds, so a formally empty shell has one too.", "Energies are from the valence-band top, and states are counted down to −17 eV. A shell may have gaps between its marks, so its centre is a mean and needn't be a level. Weight in a distant band can pull a mark far out, and the centre too.", "The shares of the highest filled and the lowest empty state are means over any states that are degenerate with them. Those within 0.3 eV can differ, since a flatter band nearby can outweigh that state.", "The rest of the states lies in shells that aren't named, such as most elements' outer s, or in no orbital, as between the atoms. Most metals' empty p shells aren't projected on, so their neighbours' counts and shares take in part of that weight.", "The empty d shell of Ba is projected on for the shares, and not for the counts.", "The d shell of Ba is wide enough to take in part of the neighbours' states, so its weight in the filled states can be too high.", "These states are calculated without spin–orbit coupling, which would split Ba 5p and Se 4p."], "caution": "The crystal's structure or ground state is in some doubt; see the notes after the results.", "values": {"filled_shells": {"Ba 5p": {"electrons_per_atom": 6.0, "centre_eV": -13.58, "lower_mark_eV": -13.8, "upper_mark_eV": -13.0}, "Zr 4d": {"electrons_per_atom": 2.8, "centre_eV": null, "lower_mark_eV": null, "upper_mark_eV": -1.7}, "Se 4p": {"electrons_per_atom": 4.9, "centre_eV": -2.47, "lower_mark_eV": -4.1, "upper_mark_eV": -0.8}}, "shares_within_0.3_eV_of_the_valence_band_top_percent": {"Se 4p": 96, "Ba 5d": 3, "the rest": 1}, "shares_within_0.3_eV_of_the_conduction_band_bottom_percent": {"Zr 4d": 85, "Se 4p": 7, "Ba 5d": 5, "the rest": 3}, "shares_of_the_highest_filled_state_percent": {"Se 4p": 99, "the rest": 1}, "shares_of_the_lowest_empty_state_percent": {"Zr 4d": 89, "Ba 5d": 8, "the rest": 3}}, "structure": {"cell": {"a": 5.238}, "sites": [["Ba", "1a", 0, 0, 0], ["Zr", "1b", 0.5, 0.5, 0.5], ["Se", "3c", 0, 0.5, 0.5]], "relaxed_in": "r²SCAN+rVV10", "starting_structure": "a calculated one from the Alexandria database"}, "ground_state": {"method": "r²SCAN+rVV10", "program": "our DFT code", "energy_above_hull_meV_per_atom": 93, "magnetic_order": "none"}, "notes_on_the_results": {"notes": ["Part of Zr 4d lies far down, among the s bands, which pull its lower mark down to −9.8 eV, and can pull its centre too, which comes out at −3.67 eV, so neither is given as a value.", "The highest energy at which Ba 5p holds most of the states is −13.49 eV, and the next band begins 0.05 eV above that.", "The remaining notes are on the crystal's structure and ground state.", "The crystal lies 93 meV per atom above another structure of this formula, one from the Materials Project in space group Pnma.", "In r²SCAN+rVV10, a gap as narrow as this crystal's is often half the real one, or less."]}, "run_times": {"this_property": ["Our DFT code, r²SCAN+rVV10 single point with density of states, 2 runs (5 atoms, 6×6×6 k-mesh, 11×11×11 k-mesh for the density of states): 19 s each on 4 vCPUs (Intel Xeon).", "Of these, the runs added for the analysis of the shells (methods run: r²SCAN+rVV10) used 76 vCPU-seconds.", "Of these, the runs added for the analysis of the band edges (methods run: r²SCAN+rVV10) used 76 vCPU-seconds.", "A calculation may also rest on runs that weren't added for it."]}}